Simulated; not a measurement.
{"formula": "MgHgSeS", "space_group": "R3m", "property": "a calculation that gave no result", "of": {"calculation": "a switching path"}, "method": {"name": "a switching path, for the crystal as relaxed in r²SCAN+rVV10", "program": "The DFT code for the ground state"}, "notes": ["The remaining notes are on the crystal's structure and ground state.", "Without spin–orbit coupling, a narrow gap in r²SCAN+rVV10 of a compound of Sb, Te, Hg or Tl can be too wide as well as too narrow."], "structure": {"cell": {"a": 4.172, "c": 20.421}, "sites": [["Mg", "3a", 0, 0, 0], ["Hg", "3a", 0, 0, 0.4888], ["Se", "3a", 0, 0, 0.8739], ["S", "3a", 0, 0, 0.3639]], "relaxed_in": "r²SCAN+rVV10", "starting_structure": "a calculated one from the Alexandria database"}, "ground_state": {"method": "r²SCAN+rVV10", "program": "dft", "energy_above_hull_meV_per_atom": 99, "magnetic_order": "none"}, "notes_on_the_results": {"notes": ["The polarisation would be the change from a reference, a non-polar structure halfway to the reversed crystal, and each one that DFT was given couldn't be relaxed, or changed too far as it relaxed. The search found only far references, which take a large shear, or a shift of over 1.2 Å for some atom or 0.56 Å as a root mean square. A real crystal may well not switch by so long a route."]}, "run_times": {"this_calculation": ["r²SCAN+rVV10 relaxation, 2 runs (4 atoms): 13 s (490 k-points, 6 steps) and 26 s (196 k-points, 12 steps) on 4 vCPUs (AMD EPYC).", "r²SCAN+rVV10 relaxation (4 atoms, 2,592 k-points, 5 steps): 12 s on 16 vCPUs (AMD EPYC).", "Together these used 5.8 vCPU-minutes."]}}